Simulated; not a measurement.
{"formula": "La3InO6", "space_group": "Cmc2_1", "property": "point defect", "of": {"defect": "Zr on La's site", "site": ["La", "8b", 0.1958, 0.3934, 0.0432]}, "method": {"name": "HSE06 supercell at one k-point, with the atoms held where r²SCAN left them after a search in PBEsol, and corrected for its size", "program": "VASP 6.6.1, with our DFT code for the band gap and the permittivities, and pydefect 0.10.1 for the correction", "known_error": "Twenty donors' levels were 0.13 eV from measured ones on average, but the eight deeper than 0.1 eV were 0.3 off and the worst 1.2."}, "notes": ["VASP then ran HSE06 on four of the defect's structures and on the perfect cell, with the atoms held. Those are the states that were stable in r²SCAN or might become so, with any other spin that lay lowest in PBEsol but that neither of the two could hold, and the hybrid hasn't tested any other charge. The valence-band top is the perfect cell's highest level, moved by r²SCAN's step from its k-point to the true top, and the gap of 4.3 eV is HSE06's by our DFT code.", "Where Zr has a partly filled d or f shell, its levels are less sure, since its structures and spins come from semilocal functionals, and a hybrid too can misplace such a shell.", "Each charge's spin was chosen at a k-point that splits degenerate levels, and in PBEsol unless another came close there, so a higher one may be the true one. Only the nearest neighbours are listed, so longer bonds may be left out.", "The remaining notes are on the crystal's structure and ground state.", "The gap in r²SCAN is typically 20 to 30% too narrow, by our tests."], "caution": "Some of these results are doubtful; see the notes after them.", "values": {"host_band_gap_eV": 4.28, "stable_charges": null, "transition_levels": [{"charges": "+1/-1", "above_valence_band_eV": null, "below_conduction_band_eV": null}]}, "structure": {"cell": {"a": 9.466, "b": 11.902, "c": 5.842}, "sites": [["La", "4a", 0, 0.1034, 0], ["La", "8b", 0.1958, 0.3934, 0.0432], ["In", "4a", 0, 0.314, 0.5678], ["O", "4a", 0, 0.2823, 0.2256], ["O", "4a", 0, 0.4681, 0.734], ["O", "8b", 0.1594, 0.0135, 0.2732], ["O", "8b", 0.1595, 0.2365, 0.7569]], "relaxed_in": "r²SCAN", "starting_structure": "a calculated one from the Alexandria database"}, "ground_state": {"method": "r²SCAN", "program": "our DFT code", "energy_above_hull_meV_per_atom": 29, "magnetic_order": "none"}, "notes_on_the_results": {"notes": ["Charges from +1 to −1 were calculated, in a supercell of 60 atoms whose images lie 9.6 Å apart. There, at one mean-value k-point, away from Γ, VASP relaxed 13 defect structures with PBEsol, and then, with r²SCAN, the best at each charge that the defect held. A relaxation stops, often at its first step in the second functional, once it is predicted to gain under 4 meV more in the first or 8 meV in the second, and that gain is counted. One that runs out of steps may have up to 50 meV left. The size correction (after Kumagai and Oba) uses a static permittivity of 17.3 to 18.4 by axis. Of two sites it is on the one that is lowest at a charge of +1, by 0.03 eV in PBEsol. Its other charges were started only there, and on another site its levels may differ.", "As the Fermi level rises through the gap, the defect's charge seems to go from +1 to −1. (+1/−1) isn't settled: at a charge of 0, the study in r²SCAN, with self-interaction taken out, traps its electron, and the hybrid binds it less than that study does, and by under 0.6 eV if at all, on a structure from that study. Whatever that state's energy, the charges +1 and −1 cross 3.68 eV above the valence-band top and 0.59 eV below the conduction-band bottom, so the donor level is at least that deep. The charge of −1 may not be stable at all, since the state at a charge of 0 may lie lower.", "Counting from the valence-band top, the study from r²SCAN's energies, in the same gap, has (+1/−1) at 3.56 eV.", "At a charge of +1, it has 6 O at 2.06 to 2.34 Å, where La had 7 O at 2.37 to 2.74 Å (of which 1 O is now 3.20 Å away). At a charge of −1, it has 6 O at 2.07 to 2.30 Å, where La had 7 O at 2.37 to 2.74 Å (of which 1 O is now 3.35 Å away), and one O atom has moved 1.3 Å towards the defect's site.", "These further numbers aren't settled. A state at a charge of 0 isn't counted, since a carrier is bound less than in r²SCAN with its self-interaction taken out. If it is counted, then by HSE06's own states, at +1, 0 and −1, the metastable (+1/0) lies 0.30 eV below the conduction-band bottom.", "HSE06 often makes so wide a gap too narrow, by a few tenths of an eV or, in the widest, by over 2 eV, so levels may lie further from one edge or both than is given, and one just inside the true gap may be missed."]}, "run_times": {"this_property": ["Our DFT code, r²SCAN single point (20 atoms, 32 k-points): 20 s on 4 vCPUs (Intel Xeon Platinum 8488C).", "Our DFT code, HSE06 single point with band energies (20 atoms, 16 k-points, bands at 2 k-points): 47 s on 16 vCPUs (AMD EPYC 9R45).", "Our DFT code, r²SCAN single point with band energies (20 atoms, 54 k-points, bands at 4 k-points): 64 s on 4 vCPUs (AMD EPYC 7R43).", "Our DFT code, r²SCAN DFPT Γ-point phonons, permittivity and Born charges with their ground state (20 atoms, 32 k-points, further k-points of its own for the field's response): 1.7 min on 16 vCPUs (AMD EPYC).", "pydefect, finite-size charge corrections, 22 runs: 2 to 7 s each on 4 vCPUs, summing to 70 s.", "Its runs, timed or not, include those on the perfect crystal, and the semilocal search for the defect's structures."]}}